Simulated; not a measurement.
{"formula": "PrLuSe3", "space_group": "Cmcm", "property": "dielectric response", "method": {"name": "r²SCAN perturbation theory for the field, and r²SCAN+rVV10 finite displacements for the vibrations, at 0 K", "program": "our DFT code", "known_error": "In our tests against measurements, in r²SCAN, electronic permittivities of main-group and closed-shell compounds were typically 4% too high (65 crystals), and static ones under 20 were 4% off (85, mostly measured at room temperature), but no tested crystal had 4f in the core without being an oxide."}, "notes": ["In our tests on crystals that have gaps under 1.5 eV and no Pb or Bi, the electronic permittivity was up to 40% off.", "The indices and the reflectance, at normal incidence, hold well below the gap and above the vibrations, and the polarisability is by Clausius and Mossotti's relation. A single permittivity is a mean over directions, and the single index and the reflectance follow from the mean electronic permittivity. The principal indices are listed lowest first, and the birefringence is their spread.", "Tensors have x along a and y in the plane of a and b, and a Born tensor is that of the atom at its site's listed position, with a row for each direction of the field. An element's sites are numbered in the structure's order.", "The listed frequencies are harmonic, at Γ and transverse, with each degenerate set given once. Stability away from Γ wasn't calculated.", "The remaining notes are on the crystal's structure and ground state.", "Pr is calculated as trivalent, with its 4f electrons held in the core, so their moment and levels are left out. Its PAW file is pslibrary's, regenerated with an added f projector that was set by agreement with VASP."], "caution": "Some of these results are doubtful; see the notes after them.", "values": {"static_permittivity": 17.4, "electronic_permittivity": 7.79, "ionic_permittivity": 9.57, "refractive_index": 2.79, "principal_refractive_indices": [2.761, 2.764, 2.849], "birefringence": 0.089, "reflectance_below_the_gap": 0.223, "electronic_polarisability_Å3_per_formula_unit": 21.5, "static_permittivity_tensor": [[19.4, 0, 0], [0, 16.3, 0], [0, 0, 16.3]], "electronic_permittivity_tensor": [[8.12, 0, 0], [0, 7.64, 0], [0, 0, 7.62]], "born_charges_e": [{"site": "Pr", "mean": 4.04, "tensor": [[4.43, 0, 0], [0, 3.84, 0], [0, 0, 3.83]]}, {"site": "Lu", "mean": 3.94, "tensor": [[4.23, 0, 0], [0, 3.97, -0.81], [0, -0.29, 3.62]]}, {"site": "Se1", "mean": -2.62, "tensor": [[-2.2, 0, 0], [0, -2.7, 0], [0, 0, -2.97]]}, {"site": "Se2", "mean": -2.68, "tensor": [[-3.23, 0, 0], [0, -2.56, 0.51], [0, 0.77, -2.24]]}], "infrared_active_frequencies_cm-1": [61, 69, 79, 103, 109, 115, 137, 146, 150, 155, 165, 188, 212], "permittivity_that_each_adds": [0.26, 0.4, 0.1, 1.01, 0.04, 1.38, 0.67, 2.7, 0.67, 0.81, 1.17, 0.01, 0.34], "other_optical_frequencies_cm-1": [49, 70, 78, 86, 117, 121, 132, 136, 152, 158, 171, 172, 187, 218], "highest_polar_longitudinal_frequency_cm-1": 235}, "structure": {"cell": {"a": 4.02, "b": 13.026, "c": 9.926}, "sites": [["Pr", "4c", 0, 0.2522, 0.25], ["Lu", "4a", 0, 0, 0], ["Se", "4c", 0, 0.9163, 0.25], ["Se", "8f", 0, 0.3573, 0.5613]], "relaxed_in": "r²SCAN+rVV10", "starting_structure": "a measured one from the Crystallography Open Database"}, "ground_state": {"method": "r²SCAN+rVV10", "program": "our DFT code", "energy_above_hull_meV_per_atom": 0, "magnetic_order_without_4f_moments": "none"}, "notes_on_the_results": {"notes": ["The least direct gap is only 1.16 eV in r²SCAN+rVV10, whose gaps are usually too narrow, so the electronic permittivity and the figures that grow with it may be too large. In our tests r²SCAN's ε∞ was 7% above measurement in GaAs, but 29% in Cu₂O, whose band edge has d states.", "Of the 9.57 that the ions add to the mean permittivity, 2.70 comes from the vibration at 146 cm⁻¹ (kinetic energy 70% Se, 15% Lu and 15% Pr), 1.38 from that at 115 cm⁻¹ (42% Pr, 29% Se and 29% Lu) and 1.17 from that at 165 cm⁻¹ (57% Se and 42% Pr). The lowest vibration that adds 0.1 or more is at 61 cm⁻¹ (47% Lu, 34% Se and 18% Pr), and adds 0.26. The polar vibrations' mean frequency, weighted by what each adds and taken over inverse squares, is 121 cm⁻¹.", "The lowest optical vibration's kinetic energy is 78% Lu and 22% Se, and the highest one's 95% Se.", "The structure's symmetry forbids piezoelectricity.", "The remaining notes are on the crystal's structure and ground state.", "Learned potentials relaxed some other structures of this formula and put them higher, and DFT didn't calculate them, so one may still be lower.", "At its size, the gap in r²SCAN+rVV10 is typically 20 to 40% too narrow, by our tests, and can be under half the real one."]}, "run_times": {"this_property": ["Our DFT code, r²SCAN+rVV10 finite-difference Γ-point phonons with their ground state (10 atoms, 96 k-points): 5.5 min on 16 vCPUs (Intel Xeon).", "Our DFT code, r²SCAN DFPT permittivity and Born charges with their ground state (10 atoms, 96 k-points, 96-point k-mesh for the field's response in a reduced basis): 6.6 min on 16 vCPUs (Intel Xeon).", "Together these used 3.2 vCPU-hours."]}}